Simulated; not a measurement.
{"formula": "YMgGa", "space_group": "P6_3/mmc", "property": "plasma frequency and Fermi velocity", "method": {"name": "r²SCAN", "program": "The DFT code and BoltzTraP2 26.3.1", "known_error": "In our tests on 28 metals, its plasma frequencies missed the measured ones by 13% in the median and were mostly too high, most of all in the magnets Fe and FeSn, at 1.7 and 2.6 times the measured."}, "notes": ["BoltzTraP2 interpolated the bands from 126 irreducible k-points. The sums over the Fermi surface are at 300 K, without spin–orbit coupling. The plasma frequency is Drude's, unscreened. All electrons are taken to have one mean free path λ, which isn't calculated. Correlations that make electrons heavier are left out."], "structure": {"cell": {"a": 4.988, "c": 6.14}, "sites": [["Y", "2c", "1/3", "2/3", 0.25], ["Mg", "2a", 0, 0, 0], ["Ga", "2d", "1/3", "2/3", 0.75]], "relaxed_in": "r²SCAN", "starting_structure": "a calculated one from the Open Quantum Materials Database"}, "values": {"plasma_frequency_eV": 3.17, "rms_fermi_velocity_1e5_m_per_s": 7.17, "resistivity_times_mean_free_path_1e-16_ohm_m2": 37.0, "lowest_plasma_frequency_eV": 2.81, "highest_plasma_frequency_eV": 3.8, "resistivity_times_mean_free_path_along_best_axis_1e-16_ohm_m2": 27.2, "resistivity_times_mean_free_path_along_worst_axis_1e-16_ohm_m2": 45.1}, "ground_state": {"method": "r²SCAN", "program": "dft", "energy_above_hull_meV_per_atom": 61, "magnetic_order": "none"}, "notes_on_the_results": {"notes": ["The plasma frequency is 2.81 eV in the ab plane and 3.80 along c, with a root mean square of 3.17. On their own k-mesh, these sums have 0.17 states per eV and atom at the Fermi level.", "The resistivity times λ is 45.1 × 10⁻¹⁶ Ω m² in the ab plane and 27.2 along c, with a harmonic mean of 37.0.", "The remaining notes are on the crystal's structure and ground state.", "The crystal's relaxation began in space group Pnma with 12 atoms in the primitive cell, and ended within 0.03 Å of the higher symmetry of space group P6_3/mmc.", "The crystal lies 61 meV per atom above another structure of this formula, a measured one (COD 2216819) in space group P-62m."]}, "run_times": {"this_property": ["r²SCAN single point with band energies, 2 runs (6 atoms, 448 k-points): 10 s (bands at 70 k-points) and 10 s (bands at 126 k-points) on 4 vCPUs (Intel Xeon).", "r²SCAN single point with band energies (6 atoms, 448 k-points, bands at 320 k-points): 4 s on 16 vCPUs (AMD EPYC).", "BoltzTraP2, band interpolation and Boltzmann transport, 2 runs (6 atoms, 3 bands): 5 s (70 irreducible k-points) and 5 s (126 irreducible k-points) on 4 vCPUs (Intel Xeon).", "Together these used 3.1 vCPU-minutes."]}}